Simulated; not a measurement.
{"formula": "Al4Sb3As", "space_group": "P-43m", "property": "a dopant's or impurity's charge states, levels and formation energy", "of": {"defect": "B on Al's site"}, "series": ["Guests on Al's site in Al4Sb3As (P-43m)", "B on Al's site in different crystals"], "results": {"r²SCAN+rVV10": {"method": {"name": "r²SCAN+rVV10 supercell at one k-point, searched from several starting structures in PBEsol, corrected for its size, and set against HSE06's band edges, with the energies of the states that are stable or nearly so from a larger supercell of 96 atoms at four k-points", "program": "VASP 6.6.1 for the supercells and the alignment of the band edges, and our DFT code for the host's permittivities, gap in HSE06 and competing phases, with our own scripts for the search, the relaxations and the size correction", "known_error": "As it's run here, against 16 measured levels of s and p elements on a site (12 in Si or Ge), this method was 0.09 eV off on average, or 7% of the gap (34% at worst), where guessing mid-gap is 31% off. That passed our mark. It gave no value for 2 more. The tests of the method as it's run here weren't blind: the calculation, and our rules for which values count, were refined after results on those cases had been seen, though nothing was fitted to them. Formation energies were checked only for 8 interstitial 3d metals in Si, and were 0.43 eV (16%) from measured ones on average, and mostly too low.", "formation_energies": "They are VASP's, all raised by 0.04 eV, which is our DFT code's difference from it on single points at a charge of 0, each with its own elements. That is because VASP's PAW files here are lighter."}, "values": {"host_band_gap_in_HSE06_eV": 1.42, "stable_charges": [0], "transition_levels": [], "formation_energy_with_fermi_level_at_valence_band_top_eV": {"0": 1.75}, "formation_energy_with_fermi_level_in_mid_gap_eV": 1.75, "growth_for_these_energies": {"favours_the_defect": "most", "chemical_potentials_from_elements_at_0_K_eV": {"B": -0.12, "Al": -0.48}, "in_equilibrium_with": ["the phases into which the crystal would decompose, in its place", "elemental Sb", "solid B₆As from the Materials Project", "solid AlSb from the Materials Project", "solid AlAs from the Materials Project"]}}, "bader_charges": {"method": "Bader's partition of r²SCAN+rVV10's density in our DFT code, on VASP's structures and spins, in units of e. They are usually much smaller than formal charges.", "by_the_cell's_charge": {"0": {"guest": -0.16, "atom_that_it_replaces": 1.91, "nearest_neighbours": [{"element": "Sb", "count": 3, "mean_charge": -1.26, "in_the_perfect_crystal": -1.87}, {"element": "As", "count": 1, "mean_charge": -1.53, "in_the_perfect_crystal": -2.03}]}}}, "second_code": {"method": "Our DFT code repeated the stable states in r²SCAN+rVV10 as single points on VASP's structures and spins, with its own PAW files and its own energies of the elements. It then searched each for a lower electronic state, with the spin free and the atoms held. The structures, the band edges, any change in a larger supercell and any hydrogen-like estimate are taken from the first calculation, so those aren't checked.", "formation_energy_from_the_elements_in_mid_gap": {"VASP_eV": 2.07, "dft_eV": 2.11, "difference_as_percent": 1.9}, "search_by_charge": {"0": "It found no state more than 0.05 eV lower."}}}, "HSE06": {"method": {"name": "HSE06 supercell at one k-point, with the atoms relaxed from where r²SCAN+rVV10 left them after a search in PBEsol, and corrected for its size, with r²SCAN+rVV10's changes of energy in a larger supercell of 96 atoms at four k-points", "program": "Our DFT code, after the semilocal runs in VASP 6.6.1, with our own scripts for the search, the relaxations and the size correction", "known_error": "As it's run here, against 18 measured levels of s and p elements on a site (13 in Si or Ge), this method was 0.08 eV off on average, or 9% of the gap (36% at worst), and mostly too high, where guessing mid-gap is 32% off. That passed our mark. The tests of the method as it's run here weren't blind: the calculation, and our rules for which values count, were refined after results on those cases had been seen, though nothing was fitted to them."}, "values": {"host_band_gap_eV": 1.42, "stable_charges": [0], "transition_levels": []}}, "DD-RSH-CAM": {"method": {"name": "DD-RSH-CAM supercell at one k-point, with the atoms relaxed from where r²SCAN+rVV10 left them after a search in PBEsol, and corrected for its size, with r²SCAN+rVV10's changes of energy in a larger supercell of 96 atoms at four k-points", "program": "Our DFT code, after the semilocal runs in VASP 6.6.1, with our own scripts for the search, the relaxations and the size correction", "known_error": "As it's run here, against 16 measured levels of s and p elements on a site (13 in Si or Ge), this method was 0.10 eV off on average, or 10% of the gap (42% at worst), and mostly too high, where guessing mid-gap is 31% off. That passed our mark. It gave no value for 2 more. The tests of the method as it's run here weren't blind: the calculation, and our rules for which values count, were refined after results on those cases had been seen, though nothing was fitted to them."}, "values": {"host_band_gap_eV": 1.47, "stable_charges": [0], "transition_levels": []}}}, "agreement": "The functionals r²SCAN+rVV10, HSE06 and DD-RSH-CAM agree that this defect stays neutral, with no donor or acceptor level. These results aren't independent: the hybrids start from r²SCAN+rVV10's structures and spins, or from each other's, and try no other charge, and r²SCAN+rVV10 takes HSE06's band edges.", "formation_energy_from_the_elements_in_mid_gap": {"about": "The guest comes from its element at 0 K, and any atom that it replaces returns to its own, so no compound limits their chemical potentials. The Fermi level is in the middle of HSE06's gap, and each method has its own lowest charge there. The elements have r²SCAN's structures and magnetic orders in each method, but for weak moments and moves worth under 0.05 eV, and any change that r²SCAN found in a larger supercell is added in each. Unless it's noted otherwise, the r²SCAN and rev-vdW-DF2 values are VASP's, shifted by our DFT code's difference from it on single points in r²SCAN. The HSE06 value comes from the same code and supercells as its levels, with no dispersion forces. The rev-vdW-DF2 value comes from single points in VASP on r²SCAN's structures and spins, at each charge within 0.5 eV of the lowest in r²SCAN. HSE06's and rev-vdW-DF2's formation energies haven't been checked against measurements.", "r²SCAN+rVV10": {"program": "VASP, shifted towards our DFT code", "charge": 0, "energy_eV": 2.11}, "HSE06": {"program": "our DFT code", "charge": 0, "energy_eV": 2.15, "by_charge_with_fermi_level_at_valence_band_top_eV": {"0": 2.15}}, "rev-vdW-DF2": {"program": "VASP, shifted towards our DFT code", "charge": 0, "energy_eV": 1.84}, "agreement": {"on_the_sign": "they agree", "spread_eV": 0.31, "spread_as_percent_of_the_mean_size": 15}}, "explaining_quantities": {"about": "These are for the first supercell, and the charges that came out stable, except those whose energy is only an estimate. Each functional relaxes from the last one's structure, and stops once it's predicted to gain under 8 meV more (16 in r²SCAN, after its first step), so distances may be a few hundredths of an Å off its own minimum, or still the last one's. One k-point can split bonds that should be equal, by as much as 6% for a soft centre in a narrow gap, and so a splitting of that size doesn't show a real distortion. A guest's move off its site may be false too. Orbitals are Kohn–Sham ones at the supercell's one k-point, which misses the band edges, and count from that functional's own valence-band top with no correction for the cell's charge, so they aren't transition levels. The nearest atoms needn't all be bonded.", "host_band_edges_on_r²SCAN+rVV10's_structure_with_the_mean_potentials_aligned": {"r²SCAN+rVV10": {"valence_band_top_eV": 0.0, "conduction_band_bottom_eV": 1.13}, "HSE06": {"valence_band_top_eV": -0.26, "conduction_band_bottom_eV": 1.17}}, "host_static_permittivity_in_r²SCAN_principal_values": [11.3, 11.3, 11.3], "r²SCAN+rVV10": {"moments_and_shares": "within VASP's atomic spheres", "nearest_atoms_of_the_replaced_atom_Å": {"As": [2.51], "Sb": [2.65, 2.65, 2.65]}, "by_charge": {"0": {"no_atom_moved_in_this_functional": true, "nearest_atoms_Å": {"As": [2.18], "Sb": [2.33, 2.34, 2.34]}, "guest_off_its_site_Å": 0.02, "largest_move_of_a_host_atom_Å": 0.34, "the_cell's_moment_μB": 0, "highest_filled_orbital": {"eV": -0.41, "percent_on_the_guest": 0}, "lowest_empty_orbital": {"eV": 1.59, "percent_on_the_guest": 11}}}}, "HSE06": {"moments_and_shares": "Hirshfeld's and Voronoi's, in our DFT code", "nearest_atoms_of_the_replaced_atom_Å": {"As": [2.51], "Sb": [2.65, 2.65, 2.65]}, "by_charge": {"0": {"no_atom_moved_in_this_functional": true, "nearest_atoms_Å": {"As": [2.19], "Sb": [2.33, 2.34, 2.34]}, "guest_off_its_site_Å": 0.02, "largest_move_of_a_host_atom_Å": 0.34, "the_cell's_moment_μB": 0, "highest_filled_orbital": {"eV": -0.45, "percent_on_the_guest": 0}, "lowest_empty_orbital": {"eV": 1.94, "percent_on_the_guest": 4}}}}, "DD-RSH-CAM": {"moments_and_shares": "Hirshfeld's and Voronoi's, in our DFT code", "nearest_atoms_of_the_replaced_atom_Å": {"As": [2.51], "Sb": [2.65, 2.65, 2.65]}, "by_charge": {"0": {"no_atom_moved_in_this_functional": true, "nearest_atoms_Å": {"As": [2.19], "Sb": [2.33, 2.34, 2.34]}, "guest_off_its_site_Å": 0.02, "largest_move_of_a_host_atom_Å": 0.34, "the_cell's_moment_μB": 0, "highest_filled_orbital": {"eV": -0.45, "percent_on_the_guest": 0}, "lowest_empty_orbital": {"eV": 1.98, "percent_on_the_guest": 4}}}}}, "structure": {"host": {"relaxed_in": "r²SCAN+rVV10", "relaxed_by": "our DFT code", "cell": {"a": 6.035}, "sites": [["Al", "4e", 0.2401, 0.2401, 0.2401], ["Sb", "3c", 0, 0.5, 0.5], ["As", "1a", 0, 0, 0]], "starting_structure": "an ordered model of a disordered alloy, made by putting other elements into a structure from the Materials Project or the Crystallography Open Database and relaxing it with the learned potential PET-OMat"}, "defect_in_r²SCAN+rVV10": {"supercell_vectors_Å": [[-6.035, -6.035, 6.035], [-6.035, 6.035, 6.035], [-6.035, 0.0, -12.07]], "the_16_nearest_atoms_from_the_guest_by_charge_Å": {"0": [["As", -1.26, -1.26, -1.26], ["Sb", 1.37, 1.37, -1.3], ["Sb", 1.37, -1.31, 1.37], ["Sb", -1.31, 1.37, 1.37], ["Al", 0.01, -2.82, -2.83], ["Al", -2.83, -2.82, 0.01], ["Al", -2.84, 0.01, -2.83], ["Al", -0.03, 3.06, -2.84], ["Al", -0.03, -2.84, 3.08], ["Al", 3.07, -2.85, -0.04], ["Al", -2.85, 3.07, -0.03], ["Al", 3.07, -0.02, -2.87], ["Al", -2.85, -0.02, 3.09], ["Al", -0.02, 3.05, 3.05], ["Al", 3.06, -0.01, 3.05], ["Al", 3.06, 3.05, -0.02]]}}}, "notes": {"on all the methods": ["Charges from +2 to −2 were calculated, in a supercell of 48 atoms whose images lie 10.5 Å apart. There, at one mean-value k-point, away from Γ, VASP relaxed 22 defect structures with PBEsol, and then, with r²SCAN+rVV10, the best at each charge that the defect held. A relaxation stops, often at its first step in the second functional, once it is predicted to gain under 4 meV more in the first or 8 meV in the second (16 after its first step), and that gain is counted. One that runs out of steps may have up to 50 meV left. The size correction (after Kumagai and Oba) uses a static permittivity of 11.3. Of the structures in PBEsol, 4 began from random distortions, at a charge of 0. Where PBEsol left other forms near the best there, the lowest few were relaxed in r²SCAN+rVV10 too. That stage found no clearly lower state that is counted.", "An electron that might trap itself beside it wasn't sought.", "Only the nearest neighbours are listed, so longer bonds may be left out.", "Every value leaves out spin–orbit coupling, which in r²SCAN+rVV10 narrows the host's gap by 0.18 eV (16%).", "The host was relaxed with its symmetry kept. On a coarser k-mesh that both codes took, VASP's gap with the supercell's PAW files differs from our DFT code's in HSE06 by +0.018 eV (+1.3%), and in DD-RSH-CAM by +0.088 eV (+6.0%). The conduction-band bottom is set by our DFT code's gap, so depths below it from VASP's cells would change by as much against VASP's own.", "DD-RSH-CAM's share of exact exchange comes from the electronic permittivity in r²SCAN, and wasn't made self-consistent. Fitted to the screening in the random-phase approximation on r²SCAN's bands, its inverse range is 1.16 Å⁻¹.", "The search can still miss a lower structure. In 91 settled defects of a random sample, twelve further random starting structures at each charge that they held lowered the least energy at some Fermi level by over 0.1 eV in 11, in r²SCAN's first supercell. The median of those falls was 0.4 eV (17% of the gap), and the largest 1.9 eV. Counting unstable charges too, 27 of 424 states fell by over 0.1 eV. This record's values include no such further random structures.", "To scale any error here, 0.1 eV is 7% of this crystal's gap in HSE06. The tests and other runs of ours that the methods' notes cite mostly used earlier builds of the programs."], "on r²SCAN+rVV10": ["Aligned by the mean electrostatic potential, HSE06's valence-band top lies 0.26 eV below r²SCAN+rVV10's, and its conduction-band bottom 0.04 eV above r²SCAN+rVV10's, whose gap is 1.13 eV with the supercell's settings. Unless it is said below, a deep level stays put while those edges move, so its depth changes by that edge's shift.", "With r²SCAN+rVV10, VASP also relaxed the states that are stable or nearly so in a larger supercell, of 96 atoms whose images lie 14.8 Å apart, and corrected them likewise. That changed their energies by +0.02 eV at 0. In that cell they and the perfect crystal were last relaxed with four k-points in place of one, which by itself changed their energies by up to 0.01 eV. The results include those changes, while the structures are the first cell's. Any other charge takes the change of the nearest one that was repeated. Counting from the valence-band top, the first cell alone gave no level in the gap.", "The defect is neutral at every Fermi level, with no level in the gap.", "At a charge of 0, it has 1 As at 2.18 Å and 3 Sb at 2.34 Å, where Al had 1 As at 2.51 Å and 3 Sb at 2.65 Å.", "These energies put the crystal 26 meV per atom above its competing phases of other formulas, which is within the functional's error, so it is taken as level with them, which narrows the chemical potentials' range or fixes them.", "The chemical potentials rest on energies at 0 K in r²SCAN+rVV10, by our DFT code, of the elements, the host and any competing phases, each relaxed within its symmetry and searched for lower magnetic states in small cells. Those phases were picked from lists of known and predicted crystals by earlier calculations and learned potentials' estimates, so one may have been missed. Unmeasured cells that seem to be only the host with a little of the guest weren't counted."], "on HSE06": ["Our DFT code then relaxed the perfect cell and one of the defect's structures in HSE06, on the same lattice but without dispersion forces. The perfect cell's atoms moved by up to 0.01 Å, which gained 0.00 eV, and the defect's structures were given the same moves beforehand. The valence-band top and the gap of 1.42 eV are HSE06's by our DFT code for the crystal's own cell, whose atoms were relaxed likewise, but on a k-mesh and with its symmetry kept. That hardly changed the gap.", "At each structure's end our DFT code searched for a lower electronic state, with the net spin free. The atoms were held in that search, so it can miss a state that is lower only once they have moved. For the states that count it found none more than 0.03 eV lower.", "With r²SCAN+rVV10, VASP also relaxed the states that are stable or nearly so in a larger supercell, of 96 atoms whose images lie 14.8 Å apart, and corrected them likewise. That changed their energies by +0.02 eV at 0. In that cell they and the perfect crystal were last relaxed with four k-points in place of one, which by itself changed their energies by up to 0.01 eV. HSE06 wasn't run in that cell, and its energies at those charges are given the same changes. Any other charge takes the change of the nearest one that was repeated.", "The defect is neutral at every Fermi level, with no level found in the gap. No positive state was found to be stable in the gap. No negative state was found to be stable in the gap.", "Counting from the valence-band top, the study from r²SCAN+rVV10's energies, in the same gap, has no level in the gap.", "At a charge of 0, it has 1 As at 2.19 Å and 3 Sb at 2.34 Å, where Al had 1 As at 2.52 Å and 3 Sb at 2.65 Å.", "The defect's own relaxation in HSE06 gained 0.00 eV at 0."], "on DD-RSH-CAM": ["Our DFT code then relaxed the perfect cell and one of the defect's structures in DD-RSH-CAM, on the same lattice but without dispersion forces. The perfect cell's atoms moved by up to 0.01 Å, which gained 0.00 eV, and the defect's structures were given the same moves beforehand. The valence-band top and the gap of 1.47 eV are DD-RSH-CAM's by our DFT code for the crystal's own cell, whose atoms were relaxed likewise, but on a k-mesh and with its symmetry kept. That hardly changed the gap. DD-RSH-CAM's share of exact exchange falls from 100% at short range to 10% at long range, which is the inverse of the crystal's electronic permittivity, and is half way between at 0.4 Å.", "At each structure's end our DFT code searched for a lower electronic state, with the net spin free. The atoms were held in that search, so it can miss a state that is lower only once they have moved. For the states that count it found none more than 0.03 eV lower.", "With r²SCAN+rVV10, VASP also relaxed the states that are stable or nearly so in a larger supercell, of 96 atoms whose images lie 14.8 Å apart, and corrected them likewise. That changed their energies by +0.02 eV at 0. In that cell they and the perfect crystal were last relaxed with four k-points in place of one, which by itself changed their energies by up to 0.01 eV. DD-RSH-CAM wasn't run in that cell, and its energies at those charges are given the same changes. Any other charge takes the change of the nearest one that was repeated.", "The defect is neutral at every Fermi level, with no level found in the gap. No positive state was found to be stable in the gap. No negative state was found to be stable in the gap.", "Counting from the valence-band top, the study from r²SCAN+rVV10's energies, in HSE06's gap of 1.4 eV, has no level in the gap.", "At a charge of 0, it has 1 As at 2.19 Å and 3 Sb at 2.34 Å, where Al had 1 As at 2.51 Å and 3 Sb at 2.65 Å.", "The defect's own relaxation in DD-RSH-CAM gained 0.00 eV at 0."]}, "run_times": ["HSE06 single point, with a search for lower states, in our DFT code (48 atoms): 119 s on 8 vCPUs (AMD EPYC).", "HSE06 relaxation, with a search for lower states, in our DFT code, 2 runs (48 atoms): 61 to 127 s each on 8 vCPUs (AMD EPYC, Intel Xeon).", "HSE06 band edges of the host in our DFT code (8 atoms): 7 s on 16 vCPUs (AMD EPYC).", "HSE06 relaxation of the host's own cell in our DFT code (8 atoms): 12 s on 8 vCPUs (Intel Xeon).", "HSE06 band edges of the host in our DFT code (8 atoms): 7 s on 8 vCPUs (AMD EPYC).", "DD-RSH-CAM single point, with a search for lower states, in our DFT code (48 atoms): 115 s on 8 vCPUs (AMD EPYC).", "DD-RSH-CAM relaxation, with a search for lower states, in our DFT code, 2 runs (48 atoms): 159 to 273 s each on 8 vCPUs (Intel Xeon).", "DD-RSH-CAM band edges of the host in our DFT code (8 atoms): 8 s on 16 vCPUs (AMD EPYC).", "DD-RSH-CAM relaxation of the host's own cell in our DFT code (8 atoms): 22 s on 8 vCPUs (Intel Xeon).", "DD-RSH-CAM band edges of the host in our DFT code (8 atoms): 44 s on 8 vCPUs (Intel Xeon).", "HSE06 single point of a reference in our DFT code, 2 runs (1 to 12 atoms): 11 to 18 s each on 8 vCPUs (AMD EPYC).", "r²SCAN+rVV10 single point, with a search for lower states, in our DFT code, 2 runs (48 atoms): 36 to 59 s each on 8 vCPUs (AMD EPYC, Intel Xeon).", "r²SCAN+rVV10 single point of a reference in our DFT code, 2 runs (1 to 12 atoms): 4 s each on 8 vCPUs (AMD EPYC)."]}